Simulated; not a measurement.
{"formula": "CaAl2B28", "space_group": "P1", "property": "electric field gradients and quadrupole couplings", "method": {"name": "r²SCAN", "program": "dft", "known_error": "In our tests on 74 crystals, 83 quadrupole couplings of various elements lay typically 10% from the measured ones, and within 25% four times in five, though small ones can be far off."}, "notes": ["The gradients are for atoms at rest. Vzz is the tensor's principal value of largest size. A coupling is the size of eQVzz/h, for the isotope's tabulated quadrupole moment Q (Stone, IAEA, INDC(NDS)-0833, 2021). A site's number counts its element's sites in the structure's order."], "caution": "Some of these results are doubtful; see the notes after them.", "structure": {"cell": {"a": 7.219, "b": 7.221, "c": 10.951, "alpha": 103.19, "beta": 101, "gamma": 111.19}, "sites": [["Ca", "1a", -0.001, 0.001, 0.0027], ["Ca", "1a", 0.2029, 0.4708, 0.2692], ["Al", "1a", 0.5594, 0.1821, 0.6188], ["Al", "1a", 0.5858, 0.4742, 0.8871], ["Al", "1a", 0.6202, 0.7693, 0.153], ["Al", "1a", 0.9386, 0.5248, 0.5815], ["B", "1a", 0.1976, 0.6002, 0.7769], ["B", "1a", 0.1992, 0.2538, 0.4367], ["B", "1a", 0.1993, 0.0945, 0.2757], ["B", "1a", 0.2009, 0.7591, 0.9365], ["B", "1a", 0.2181, 0.1121, 0.5499], ["B", "1a", 0.218, 0.3615, 0.7995], ["B", "1a", 0.2229, 0.615, 0.0527], ["B", "1a", 0.2283, 0.8652, 0.3008], ["B", "1a", 0.2301, 0.3697, 0.9679], ["B", "1a", 0.2387, 0.8718, 0.4673], ["B", "1a", 0.3502, 0.61, 0.9299], ["B", "1a", 0.3564, 0.1122, 0.4258], ["B", "1a", 0.3665, 0.2794, 0.7102], ["B", "1a", 0.3683, 0.6792, 0.6808], ["B", "1a", 0.3722, 0.5211, 0.5263], ["B", "1a", 0.3755, 0.0217, 0.0265], ["B", "1a", 0.3771, 0.1821, 0.1865], ["B", "1a", 0.3782, 0.7884, 0.2145], ["B", "1a", 0.3997, 0.2849, 0.0525], ["B", "1a", 0.4057, 0.7887, 0.551], ["B", "1a", 0.5111, 0.5193, 0.6792], ["B", "1a", 0.5129, 0.0218, 0.1824], ["B", "1a", 0.5584, 0.19, 0.9691], ["B", "1a", 0.5612, 0.9415, 0.7215], ["B", "1a", 0.5627, 0.4445, 0.2221], ["B", "1a", 0.567, 0.6973, 0.4708], ["B", "1a", 0.5668, 0.1792, 0.8095], ["B", "1a", 0.5755, 0.6892, 0.314], ["B", "1a", 0.6158, 0.7812, 0.9607], ["B", "1a", 0.6266, 0.7729, 0.8007], ["B", "1a", 0.6286, 0.0248, 0.0509], ["B", "1a", 0.6279, 0.5267, 0.5514], ["B", "1a", 0.6322, 0.2879, 0.4614], ["B", "1a", 0.6335, 0.2752, 0.3023], ["B", "1a", 0.6774, 0.4439, 0.0928], ["B", "1a", 0.6875, 0.9495, 0.5919], ["B", "1a", 0.7915, 0.1799, 0.2203], ["B", "1a", 0.792, 0.6859, 0.7218], ["B", "1a", 0.8205, 0.6796, 0.0622], ["B", "1a", 0.8182, 0.4449, 0.2459], ["B", "1a", 0.8169, 0.2842, 0.0856], ["B", "1a", 0.8251, 0.1905, 0.5585], ["B", "1a", 0.8205, 0.9488, 0.7466], ["B", "1a", 0.8231, 0.7889, 0.5892], ["B", "1a", 0.8378, 0.3582, 0.8423], ["B", "1a", 0.8415, 0.8555, 0.3467], ["B", "1a", 0.9623, 0.6011, 0.8063], ["B", "1a", 0.9606, 0.0951, 0.305], ["B", "1a", 0.9711, 0.1025, 0.4724], ["B", "1a", 0.9724, 0.6033, 0.9723], ["B", "1a", 0.9722, 0.3529, 0.7235], ["B", "1a", 0.9762, 0.853, 0.2239], ["B", "1a", 0.9922, 0.2121, 0.8363], ["B", "1a", 0.9927, 0.3721, 0.9951], ["B", "1a", 0.9968, 0.7099, 0.3366], ["B", "1a", 1.0004, 0.864, 0.4958]], "relaxed_in": "r²SCAN", "starting_structure": "a guess, made by putting other elements into another crystal's structure, and relaxing or resizing it with learned potentials"}, "values": {"sites": {"Ca1": {"Vzz_1e21_V_per_m2": 3.59, "asymmetry": 0.35, "isotope": "43Ca", "quadrupole_coupling_size_MHz": 3.54, "highest_NQR_line_MHz": 0.75}, "Ca2": {"Vzz_1e21_V_per_m2": 4.05, "asymmetry": 0.63, "isotope": "43Ca", "quadrupole_coupling_size_MHz": 3.99, "highest_NQR_line_MHz": 0.819}, "Al1": {"Vzz_1e21_V_per_m2": 5.27, "asymmetry": 0.7, "Vzz_axis": "at 83° to its shortest bond (to B)", "isotope": "27Al", "quadrupole_coupling_size_MHz": 18.7, "highest_NQR_line_MHz": 5.19}, "Al2": {"Vzz_1e21_V_per_m2": 4.89, "asymmetry": 0.9, "Vzz_axis": "at 89° to its shortest bond (to B)", "isotope": "27Al", "quadrupole_coupling_size_MHz": 17.3, "highest_NQR_line_MHz": 4.66}, "Al3": {"Vzz_1e21_V_per_m2": 5.23, "asymmetry": 0.83, "Vzz_axis": "at 82° to its shortest bond (to B)", "isotope": "27Al", "quadrupole_coupling_size_MHz": 18.5, "highest_NQR_line_MHz": 5.04}, "Al4": {"Vzz_1e21_V_per_m2": 3.66, "asymmetry": 0.07, "Vzz_axis": "at 80° to its shortest bond (to B)", "isotope": "27Al", "quadrupole_coupling_size_MHz": 13.0, "highest_NQR_line_MHz": 3.88}, "B1": {"Vzz_1e21_V_per_m2": -0.71, "asymmetry": 0.01, "isotope": "11B", "quadrupole_coupling_size_MHz": 0.693, "highest_NQR_line_MHz": 0.347}, "B2": {"Vzz_1e21_V_per_m2": -0.78, "asymmetry": 0.54, "isotope": "11B", "quadrupole_coupling_size_MHz": 0.761, "highest_NQR_line_MHz": 0.399}, "B3": {"Vzz_1e21_V_per_m2": -0.8, "asymmetry": 0.44, "isotope": "11B", "quadrupole_coupling_size_MHz": 0.788, "highest_NQR_line_MHz": 0.407}, "B4": {"Vzz_1e21_V_per_m2": -1.05, "asymmetry": 0.15, "isotope": "11B", "quadrupole_coupling_size_MHz": 1.03, "highest_NQR_line_MHz": 0.518}, "B5": {"Vzz_1e21_V_per_m2": -0.81, "asymmetry": 0.26, "isotope": "11B", "quadrupole_coupling_size_MHz": 0.791, "highest_NQR_line_MHz": 0.4}, "B6": {"Vzz_1e21_V_per_m2": -0.98, "asymmetry": 0.21, "isotope": "11B", "quadrupole_coupling_size_MHz": 0.957, "highest_NQR_line_MHz": 0.482}, "B7": {"Vzz_1e21_V_per_m2": -1.25, "asymmetry": 0.34, "isotope": "11B", "quadrupole_coupling_size_MHz": 1.22, "highest_NQR_line_MHz": 0.624}, "B8": {"Vzz_1e21_V_per_m2": -1.19, "asymmetry": 0.33, "isotope": "11B", "quadrupole_coupling_size_MHz": 1.17, "highest_NQR_line_MHz": 0.593}, "B9": {"Vzz_1e21_V_per_m2": -1.1, "asymmetry": 0.23, "isotope": "11B", "quadrupole_coupling_size_MHz": 1.08, "highest_NQR_line_MHz": 0.546}, "B10": {"Vzz_1e21_V_per_m2": -1.21, "asymmetry": 0.34, "isotope": "11B", "quadrupole_coupling_size_MHz": 1.19, "highest_NQR_line_MHz": 0.604}, "B11": {"Vzz_1e21_V_per_m2": -0.67, "asymmetry": 0.76, "isotope": "11B", "quadrupole_coupling_size_MHz": 0.655, "highest_NQR_line_MHz": 0.358}, "B12": {"Vzz_1e21_V_per_m2": -0.42, "asymmetry": 0.79, "isotope": "11B", "quadrupole_coupling_size_MHz": 0.416, "highest_NQR_line_MHz": 0.229}, "B13": {"Vzz_1e21_V_per_m2": 0.86, "asymmetry": 0.81, "isotope": "11B", "quadrupole_coupling_size_MHz": 0.845, "highest_NQR_line_MHz": 0.467}, "B14": {"Vzz_1e21_V_per_m2": -0.71, "asymmetry": 0.78, "isotope": "11B", "quadrupole_coupling_size_MHz": 0.694, "highest_NQR_line_MHz": 0.381}, "B15": {"Vzz_1e21_V_per_m2": -0.98, "asymmetry": 0.46, "isotope": "11B", "quadrupole_coupling_size_MHz": 0.966, "highest_NQR_line_MHz": 0.5}, "B16": {"Vzz_1e21_V_per_m2": -0.87, "asymmetry": 0.43, "isotope": "11B", "quadrupole_coupling_size_MHz": 0.857, "highest_NQR_line_MHz": 0.441}, "B17": {"Vzz_1e21_V_per_m2": -0.74, "asymmetry": 0.4, "isotope": "11B", "quadrupole_coupling_size_MHz": 0.724, "highest_NQR_line_MHz": 0.371}, "B18": {"Vzz_1e21_V_per_m2": 0.74, "asymmetry": 0.69, "isotope": "11B", "quadrupole_coupling_size_MHz": 0.729, "highest_NQR_line_MHz": 0.392}, "B19": {"Vzz_1e21_V_per_m2": -1.03, "asymmetry": 0.13, "isotope": "11B", "quadrupole_coupling_size_MHz": 1.01, "highest_NQR_line_MHz": 0.507}, "B20": {"Vzz_1e21_V_per_m2": -1.28, "asymmetry": 0.27, "isotope": "11B", "quadrupole_coupling_size_MHz": 1.25, "highest_NQR_line_MHz": 0.634}, "B21": {"Vzz_1e21_V_per_m2": -0.72, "asymmetry": 0.62, "isotope": "11B", "quadrupole_coupling_size_MHz": 0.709, "highest_NQR_line_MHz": 0.377}, "B22": {"Vzz_1e21_V_per_m2": -0.99, "asymmetry": 0.27, "isotope": "11B", "quadrupole_coupling_size_MHz": 0.972, "highest_NQR_line_MHz": 0.492}, "B23": {"Vzz_1e21_V_per_m2": -0.93, "asymmetry": 0.47, "isotope": "11B", "quadrupole_coupling_size_MHz": 0.916, "highest_NQR_line_MHz": 0.474}, "B24": {"Vzz_1e21_V_per_m2": -0.88, "asymmetry": 0.28, "isotope": "11B", "quadrupole_coupling_size_MHz": 0.862, "highest_NQR_line_MHz": 0.437}, "B25": {"Vzz_1e21_V_per_m2": -1.16, "asymmetry": 0.39, "isotope": "11B", "quadrupole_coupling_size_MHz": 1.14, "highest_NQR_line_MHz": 0.585}, "B26": {"Vzz_1e21_V_per_m2": -1.24, "asymmetry": 0.34, "isotope": "11B", "quadrupole_coupling_size_MHz": 1.21, "highest_NQR_line_MHz": 0.618}, "B27": {"Vzz_1e21_V_per_m2": 0.83, "asymmetry": 0.84, "isotope": "11B", "quadrupole_coupling_size_MHz": 0.819, "highest_NQR_line_MHz": 0.456}, "B28": {"Vzz_1e21_V_per_m2": 0.8, "asymmetry": 0.65, "isotope": "11B", "quadrupole_coupling_size_MHz": 0.785, "highest_NQR_line_MHz": 0.419}, "B29": {"Vzz_1e21_V_per_m2": 0.97, "asymmetry": 0.35, "isotope": "11B", "quadrupole_coupling_size_MHz": 0.957, "highest_NQR_line_MHz": 0.488}, "B30": {"Vzz_1e21_V_per_m2": -0.79, "asymmetry": 0.88, "isotope": "11B", "quadrupole_coupling_size_MHz": 0.772, "highest_NQR_line_MHz": 0.433}, "B31": {"Vzz_1e21_V_per_m2": 0.56, "asymmetry": 0.97, "isotope": "11B", "quadrupole_coupling_size_MHz": 0.548, "highest_NQR_line_MHz": 0.314}, "B32": {"Vzz_1e21_V_per_m2": -0.98, "asymmetry": 0.82, "isotope": "11B", "quadrupole_coupling_size_MHz": 0.958, "highest_NQR_line_MHz": 0.53}, "B33": {"Vzz_1e21_V_per_m2": -0.94, "asymmetry": 0.53, "isotope": "11B", "quadrupole_coupling_size_MHz": 0.923, "highest_NQR_line_MHz": 0.482}, "B34": {"Vzz_1e21_V_per_m2": -1.06, "asymmetry": 0.52, "isotope": "11B", "quadrupole_coupling_size_MHz": 1.04, "highest_NQR_line_MHz": 0.544}, "B35": {"Vzz_1e21_V_per_m2": -0.52, "asymmetry": 0.72, "isotope": "11B", "quadrupole_coupling_size_MHz": 0.508, "highest_NQR_line_MHz": 0.275}, "B36": {"Vzz_1e21_V_per_m2": -0.53, "asymmetry": 0.87, "isotope": "11B", "quadrupole_coupling_size_MHz": 0.516, "highest_NQR_line_MHz": 0.289}, "B37": {"Vzz_1e21_V_per_m2": -1.08, "asymmetry": 0.12, "isotope": "11B", "quadrupole_coupling_size_MHz": 1.06, "highest_NQR_line_MHz": 0.532}, "B38": {"Vzz_1e21_V_per_m2": -0.95, "asymmetry": 0.21, "isotope": "11B", "quadrupole_coupling_size_MHz": 0.931, "highest_NQR_line_MHz": 0.469}, "B39": {"Vzz_1e21_V_per_m2": 1.04, "asymmetry": 0.36, "isotope": "11B", "quadrupole_coupling_size_MHz": 1.02, "highest_NQR_line_MHz": 0.523}, "B40": {"Vzz_1e21_V_per_m2": -0.95, "asymmetry": 0.19, "isotope": "11B", "quadrupole_coupling_size_MHz": 0.93, "highest_NQR_line_MHz": 0.468}, "B41": {"Vzz_1e21_V_per_m2": -0.75, "asymmetry": 0.35, "isotope": "11B", "quadrupole_coupling_size_MHz": 0.74, "highest_NQR_line_MHz": 0.377}, "B42": {"Vzz_1e21_V_per_m2": -0.88, "asymmetry": 0.54, "isotope": "11B", "quadrupole_coupling_size_MHz": 0.859, "highest_NQR_line_MHz": 0.45}, "B43": {"Vzz_1e21_V_per_m2": -0.94, "asymmetry": 0.52, "isotope": "11B", "quadrupole_coupling_size_MHz": 0.925, "highest_NQR_line_MHz": 0.483}, "B44": {"Vzz_1e21_V_per_m2": -0.66, "asymmetry": 0.11, "isotope": "11B", "quadrupole_coupling_size_MHz": 0.648, "highest_NQR_line_MHz": 0.325}, "B45": {"Vzz_1e21_V_per_m2": -0.7, "asymmetry": 0.4, "isotope": "11B", "quadrupole_coupling_size_MHz": 0.691, "highest_NQR_line_MHz": 0.355}, "B46": {"Vzz_1e21_V_per_m2": -0.99, "asymmetry": 0.44, "isotope": "11B", "quadrupole_coupling_size_MHz": 0.967, "highest_NQR_line_MHz": 0.498}, "B47": {"Vzz_1e21_V_per_m2": -0.96, "asymmetry": 0.34, "isotope": "11B", "quadrupole_coupling_size_MHz": 0.94, "highest_NQR_line_MHz": 0.479}, "B48": {"Vzz_1e21_V_per_m2": -1.06, "asymmetry": 0.07, "isotope": "11B", "quadrupole_coupling_size_MHz": 1.04, "highest_NQR_line_MHz": 0.522}, "B49": {"Vzz_1e21_V_per_m2": -1.12, "asymmetry": 0.78, "isotope": "11B", "quadrupole_coupling_size_MHz": 1.1, "highest_NQR_line_MHz": 0.603}, "B50": {"Vzz_1e21_V_per_m2": -0.76, "asymmetry": 0.71, "isotope": "11B", "quadrupole_coupling_size_MHz": 0.748, "highest_NQR_line_MHz": 0.404}, "B51": {"Vzz_1e21_V_per_m2": -1.07, "asymmetry": 0.7, "isotope": "11B", "quadrupole_coupling_size_MHz": 1.05, "highest_NQR_line_MHz": 0.564}, "B52": {"Vzz_1e21_V_per_m2": -0.47, "asymmetry": 0.91, "isotope": "11B", "quadrupole_coupling_size_MHz": 0.464, "highest_NQR_line_MHz": 0.262}, "B53": {"Vzz_1e21_V_per_m2": -1.01, "asymmetry": 0.3, "isotope": "11B", "quadrupole_coupling_size_MHz": 0.987, "highest_NQR_line_MHz": 0.501}, "B54": {"Vzz_1e21_V_per_m2": -0.81, "asymmetry": 0.41, "isotope": "11B", "quadrupole_coupling_size_MHz": 0.795, "highest_NQR_line_MHz": 0.408}, "B55": {"Vzz_1e21_V_per_m2": -0.87, "asymmetry": 0.44, "isotope": "11B", "quadrupole_coupling_size_MHz": 0.85, "highest_NQR_line_MHz": 0.438}, "B56": {"Vzz_1e21_V_per_m2": -0.59, "asymmetry": 0.89, "isotope": "11B", "quadrupole_coupling_size_MHz": 0.58, "highest_NQR_line_MHz": 0.326}}}, "ground_state": {"method": "r²SCAN", "program": "dft", "energy_above_hull_meV_per_atom": 0, "magnetic_order": "none"}, "notes_on_the_results": {"notes": ["By Löwdin's projections, Al1's p orbital along the axis of Vzz holds 0.35 electrons, and the two across it 0.49 each on average; Al2's p orbital along the axis of Vzz holds 0.36 electrons, and the two across it 0.49 each on average; Al3's p orbital along the axis of Vzz holds 0.35 electrons, and the two across it 0.49 each on average. These counts move charge from anions to cations, so they compare only between sites with like neighbours, and to about 0.03 electron. In our tests an imbalance of under 0.2 electron followed the gradient poorly.", "Where the asymmetry is near 1, Vzz's sign and axis say little.", "The remaining notes are on the crystal's structure and ground state.", "At its size, the gap in r²SCAN is typically 20 to 40% too narrow, by our tests, and can be under half the real one."]}, "run_times": {"this_property": ["r²SCAN single point with electric field gradients (62 atoms, 100 k-points): 31 s on 16 vCPUs (AMD EPYC).", "r²SCAN single point (62 atoms, 100 k-points): 68 s on 16 vCPUs (AMD EPYC).", "Together these used 26 vCPU-minutes."]}}